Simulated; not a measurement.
{"formula": "LiBa4Ta3O12", "space_group": "P6_3mc", "property": "the electronic and static permittivities, Born charges and optical vibrations at Γ", "method": {"name": "the dielectric response, starting from the crystal as relaxed in HSEsol", "program": "our DFT code", "run_in": "HSEsol", "by_quantity": ["birefringence: HSEsol, of the electrons alone, at long wavelengths; in size", "refractive index: HSEsol, of the electrons alone, at long wavelengths"], "in_general": "Perturbation theory gives the electronic permittivity and, except in most magnets, the Born charges. Where it can't take the ground state's functional, another stands in. Harmonic vibrations give the ions' part. Against measurements, r²SCAN's electronic permittivity was typically 5% off (HSE06's 2%), at worst 31% high or 66% low, and the top frequency 3%. Across 120 crystals, r²SCAN's static permittivity was typically 4% off below 20, and 21% above. Our DFT code gives the electrons' response and force constants. A repeat uses VASP. Our own scripts take slopes where runs give only forces or Berry phases, impose symmetry and sum rules, find the modes, and apply Gonze and Lee's formulas.", "caveats": ["Our DFT code calculated the response to a field and the vibrations at Γ by perturbation theory in HSEsol, for the relaxed crystal. The force constants come from a coarser k-mesh than usual, and are corrected by the change that r²SCAN shows between the two. The field's k-mesh was a little too coarse. So the response is corrected by two thirds of the change that r²SCAN shows from that mesh to a converged one, since HSE06's electronic permittivity changed by about that share in our tests.", "Those differ slightly, which adds to the error of any difference between the runs, and can by itself fail a check."]}, "structure": {"cell": {"a": 5.739, "c": 18.957}, "sites": [["Li", "2a", 0, 0, 0.0239], ["Ba", "2a", 0, 0, 0.1857], ["Ba", "2b", "1/3", "2/3", 0.0435], ["Ba", "2b", "1/3", "2/3", 0.4422], ["Ba", "2b", "1/3", "2/3", 0.8204], ["Ta", "2a", 0, 0, 0.3796], ["Ta", "2b", "1/3", "2/3", 0.25], ["Ta", "2b", "1/3", "2/3", 0.6235], ["O", "6c", 0.169, 0.831, 0.3105], ["O", "6c", 0.173, 0.827, 0.5713], ["O", "6c", 0.1598, 0.8402, 0.9317], ["O", "6c", 0.4992, 0.5008, 0.1929]], "relaxed_in": "HSEsol", "starting_structure": "a measured one from the Crystallography Open Database"}, "values": {"electronic_permittivity": 4.19, "static_permittivity": 34.4, "refractive_index": 2.047, "birefringence": 0.056, "lowest_optical_vibration_at_Γ_in_cm⁻¹": 36, "highest_vibration_at_Γ_without_the_longitudinal_shift_in_cm⁻¹": 880, "highest_vibration_at_Γ_with_the_longitudinal_shift_in_cm⁻¹": 880}, "notes_on_the_results": {"notes": ["Our DFT code calculated the response to a field and the vibrations at Γ by perturbation theory in HSEsol, for the relaxed crystal. The force constants come from a coarser k-mesh than usual, and are corrected by the change that r²SCAN shows between the two. The field's k-mesh was a little too coarse. So the response is corrected by two thirds of the change that r²SCAN shows from that mesh to a converged one, since HSE06's electronic permittivity changed by about that share in our tests. Uncorrected, its mean is 4.17.", "Electronic permittivity ε∞, with the ions held: 4.27 in the plane of a and b and 4.04 along c, with a mean of 4.19. Well below the gap and above the vibrations, the mean gives a refractive index of 2.047, and the birefringence is 0.056, with the lower index for a field along c.", "Born charges in e, as means over directions, with their range over an element's sites: Li +1.26, Ba +2.70 to +3.04, Ta +6.18 to +7.14, O −2.87 to −2.44.", "Static permittivity, with the ions free and the cell held: 39.2 in the plane of a and b and 24.6 along c, with a mean of 34.4. Of the 30.2 that the ions add to the mean, 10.2 comes from the vibration at 193 cm⁻¹ (kinetic energy 73% O and 25% Ta), 5.58 from that at 132 cm⁻¹ (66% Ba, 19% O and 15% Ta) and 3.94 from that at 84 cm⁻¹ (79% Ba and 11% Ta). The lowest vibration that adds 0.1 or more is at 80 cm⁻¹ (63% Ba and 30% Ta), and adds 0.18. The polar vibrations' mean frequency, weighted by what each adds and taken over inverse squares, is 137 cm⁻¹.", "Optical vibrations at Γ, without the longitudinal shift, run from 36 to 880 cm⁻¹, and number 117. The lowest one's kinetic energy is 49% Ta, 34% Ba and 16% O, and the highest one's 99% O. With the field that a long polar wave brings, the polar vibrations reach 877 cm⁻¹ at most, so the highest frequency is still the 880 of one that isn't polar."]}, "run_times": {"this_calculation": ["Our DFT code, HSEsol DFPT Γ-point phonons with their ground state (40 atoms, 9 k-points): 59 min on 32 vCPUs (Intel Xeon).", "Our DFT code, r²SCAN DFPT Γ-point phonons with their ground state, 2 runs (40 atoms): 84 s (9 k-points) and 3.4 min (32 k-points) on 16 vCPUs (Intel Xeon).", "Our DFT code, HSEsol single point (40 atoms, 9 k-points): 85 s on 16 vCPUs (AMD EPYC).", "Our DFT code, HSEsol DFPT permittivity and Born charges with their ground state (40 atoms, 9 k-points): 4.3 min on 32 vCPUs (AMD EPYC).", "Our DFT code, r²SCAN DFPT permittivity and Born charges with their ground state (40 atoms, 9 k-points): 51 s on 16 vCPUs (AMD EPYC).", "Our DFT code, r²SCAN DFPT permittivity and Born charges with their ground state (40 atoms, 32 k-points, 32-point k-mesh for the density and further k-points of its own for the field's response): 58 s on 16 vCPUs (AMD EPYC).", "Together these used 36 vCPU-hours."]}}